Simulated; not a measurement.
{"formula": "CaF2", "space_group": "Fm-3m", "property": "a dopant's or impurity's charge states, levels and formation energy", "of": {"defect": "Cd on Ca's site"}, "series": ["Guests on Ca's site in CaF2 (Fm-3m)", "Cd on Ca's site in different crystals"], "results": {"r²SCAN": {"method": {"name": "r²SCAN supercell at one k-point, searched from several starting structures in PBEsol, with more supplied afterwards, corrected for its size, and set against HSE06's band edges, with the energies of the states that are stable or nearly so from a larger supercell of 117 atoms", "program": "VASP 6.6.1 for the supercells and the alignment of the band edges, and our DFT code for the host's permittivities, gap in HSE06 and competing phases, with our own scripts for the search, the relaxations and the size correction", "known_error": "As it's run here, against 16 measured levels of s and p elements on a site (12 in Si or Ge), this method was 0.09 eV off on average, or 7% of the gap (34% at worst), where guessing mid-gap is 31% off. That passed our mark. It gave no value for 2 more. The tests of the method as it's run here weren't blind: the calculation, and our rules for which values count, were refined after results on those cases had been seen, though nothing was fitted to them. Formation energies were checked only for 8 interstitial 3d metals in Si, and were 0.43 eV (16%) from measured ones on average, and mostly too low.", "formation_energies": "They are VASP's, all lowered by 0.05 eV, which is our DFT code's difference from it on single points at a charge of 0, each with its own elements. That is because VASP's PAW files here are lighter. At a charge of −4 the shifted energy still lies about 0.17 eV above our DFT code's."}, "values": {"host_band_gap_in_HSE06_eV": 9.44, "stable_charges": [0, -2, -4], "further_charges_may_be_stable": true, "transition_levels": [{"charges": "0/-2", "above_valence_band_eV": 7.83, "below_conduction_band_eV": 1.62}, {"charges": "-2/-4", "above_valence_band_eV": 9.44, "below_conduction_band_eV": 0.01}], "formation_energy_with_fermi_level_at_valence_band_top_eV": {"0": 0.02, "-1": 7.91, "-2": 15.67, "-3": 25.21, "-4": 34.55}, "formation_energy_with_fermi_level_in_mid_gap_eV": 0.02, "growth_for_these_energies": {"favours_the_defect": "most", "chemical_potentials_from_elements_at_0_K_eV": {"Cd": -5.32, "Ca": -10.54}, "in_equilibrium_with": ["solid CdF₂ from the Materials Project"]}}, "bader_charges": {"method": "Bader's partition of r²SCAN's density in our DFT code, on VASP's structures and spins, in units of e. They are usually much smaller than formal charges.", "by_the_cell's_charge": {"0": {"guest": 1.53, "atom_that_it_replaces": 1.69, "nearest_neighbours": [{"element": "F", "count": 8, "mean_charge": -0.83, "in_the_perfect_crystal": -0.85}]}, "−2": {"guest": 0.22, "atom_that_it_replaces": 1.69, "nearest_neighbours": [{"element": "F", "count": 8, "mean_charge": -0.86, "in_the_perfect_crystal": -0.85}]}, "−4": {"guest": -1.08, "atom_that_it_replaces": 1.69, "nearest_neighbours": [{"element": "Ca", "count": 4, "mean_charge": 1.6, "in_the_perfect_crystal": 1.69}, {"element": "F", "count": 6, "mean_charge": -0.87, "in_the_perfect_crystal": -0.85}]}}}, "second_code": {"method": "Our DFT code repeated the stable states in r²SCAN as single points on VASP's structures and spins, with its own PAW files and its own energies of the elements. It then searched each for a lower electronic state, with the spin free and the atoms held. The structures, the band edges, any change in a larger supercell and any hydrogen-like estimate are taken from the first calculation, so those aren't checked. For a localised carrier only the closed shell at its structure was repeated, since its energy is taken from that.", "levels_above_valence_band": {"(0/−2)": {"VASP_eV": 7.83, "dft_eV": 7.79, "difference_as_percent_of_the_gap": -0.4}, "(−2/−4)": {"VASP_eV": 9.44, "dft_eV": 9.39, "difference_as_percent_of_the_gap": -0.5}}, "formation_energy_from_the_elements_in_mid_gap": {"VASP_eV": 5.29, "dft_eV": 5.24, "difference_as_percent": -1.0}, "search_by_charge": {"0": "It found no state more than 0.05 eV lower.", "−2": "It found no state more than 0.05 eV lower.", "−4": "It found no state more than 0.05 eV lower."}}, "g0w0": {"method": "Our DFT code ran G₀W₀ from r²SCAN, without spin–orbit coupling, on the host's own cell, with a k-mesh of 4×4×4, and on the defect's closed shells, with the supercell's 60 sites and one k-point. A closed shell's quasiparticle gives the level with the atoms held, and our own code corrects that for the cell's size, taking its charge as a point. VASP's energy of the relaxation that follows is added where an electron leaves, and subtracted where one arrives. A level that takes several electrons at once is the mean of its steps. These levels weren't converged in the cell's size or checked against measurements, and a d or f level can depend strongly on the functional from which G₀W₀ starts.", "host's_gap_eV": 11.57, "levels": {"(0/−2)": {"r²SCAN's_level_as_percent_of_HSE06's_gap": 83, "G₀W₀'s_level_above_its_valence_band_eV": 9.33, "as_percent_of_its_gap": 81, "steps": [{"from_charge": 0, "to_charge": -1, "G₀W₀'s_level_with_the_atoms_held_eV": 11.02, "r²SCAN's_relaxation_energy_eV": 1.57, "change_in_a_larger_supercell_eV": 0.01}, {"from_charge": -2, "to_charge": -1, "G₀W₀'s_level_with_the_atoms_held_eV": 7.53, "r²SCAN's_relaxation_energy_eV": 1.75, "change_in_a_larger_supercell_eV": -0.09}]}}}}, "HSE06": {"method": {"name": "HSE06 supercell at one k-point, with the atoms relaxed from where r²SCAN left them after a search in PBEsol, and from the structures that were supplied afterwards, and corrected for its size, with r²SCAN's changes of energy in a larger supercell of 117 atoms", "program": "Our DFT code, after the semilocal runs in VASP 6.6.1, with our own scripts for the search, the relaxations and the size correction", "known_error": "As it's run here, against 18 measured levels of s and p elements on a site (13 in Si or Ge), this method was 0.08 eV off on average, or 9% of the gap (36% at worst), and mostly too high, where guessing mid-gap is 32% off. That passed our mark. The tests of the method as it's run here weren't blind: the calculation, and our rules for which values count, were refined after results on those cases had been seen, though nothing was fitted to them."}, "values": {"host_band_gap_eV": 9.44, "stable_charges": null, "transition_levels": [{"charges": "+1/0", "above_valence_band_eV": null, "below_conduction_band_eV": null}, {"charges": "0/-2", "above_valence_band_eV": 7.75, "below_conduction_band_eV": 1.69}]}}, "DD-RSH-CAM": {"method": {"name": "DD-RSH-CAM supercell at one k-point, with the atoms relaxed from where r²SCAN left them after a search in PBEsol, and from the structures that were supplied afterwards, and corrected for its size, with r²SCAN's changes of energy in a larger supercell of 117 atoms", "program": "Our DFT code, after the semilocal runs in VASP 6.6.1, with our own scripts for the search, the relaxations and the size correction", "known_error": "As it's run here, against 16 measured levels of s and p elements on a site (13 in Si or Ge), this method was 0.10 eV off on average, or 10% of the gap (42% at worst), and mostly too high, where guessing mid-gap is 31% off. That passed our mark. It gave no value for 2 more. The tests of the method as it's run here weren't blind: the calculation, and our rules for which values count, were refined after results on those cases had been seen, though nothing was fitted to them."}, "values": {"host_band_gap_eV": 13.34, "stable_charges": null, "transition_levels": [{"charges": "+1/0", "above_valence_band_eV": null, "below_conduction_band_eV": null}, {"charges": "0/-2", "above_valence_band_eV": 10.67, "below_conduction_band_eV": 2.67}, {"charges": "-2/-4", "above_valence_band_eV": 12.45, "below_conduction_band_eV": 0.89}]}}}, "formation_energy_from_the_elements_in_mid_gap": {"about": "The guest comes from its element at 0 K, and any atom that it replaces returns to its own, so no compound limits their chemical potentials. The Fermi level is in the middle of HSE06's gap, and each method has its own lowest charge there. The elements have r²SCAN's structures and magnetic orders in each method, but for weak moments and moves worth under 0.05 eV, and any change that r²SCAN found in a larger supercell is added in each. Unless it's noted otherwise, the r²SCAN and rev-vdW-DF2 values are VASP's, shifted by our DFT code's difference from it on single points in r²SCAN. The HSE06 value comes from the same code and supercells as its levels, with no dispersion forces. The rev-vdW-DF2 value comes from single points in VASP on r²SCAN's structures and spins, at each charge within 0.5 eV of the lowest in r²SCAN. HSE06's and rev-vdW-DF2's formation energies haven't been checked against measurements.", "r²SCAN": {"program": "VASP, shifted towards our DFT code", "charge": 0, "energy_eV": 5.24}, "HSE06": {"program": "our DFT code", "charge": 0, "energy_eV": 5.28, "by_charge_with_fermi_level_at_valence_band_top_eV": {"0": 5.28, "−2": 20.79}}, "rev-vdW-DF2": {"program": "VASP, shifted towards our DFT code", "charge": 0, "energy_eV": 5.44}, "agreement": {"on_the_sign": "they agree", "spread_eV": 0.2, "spread_as_percent_of_the_mean_size": 4}}, "explaining_quantities": {"about": "These are for the first supercell, and the charges that came out stable, except those whose energy is only an estimate. Each functional relaxes from the last one's structure, and stops once it's predicted to gain under 8 meV more (16 in r²SCAN, after its first step), so distances may be a few hundredths of an Å off its own minimum, or still the last one's. One k-point can split bonds that should be equal, by as much as 6% for a soft centre in a narrow gap, and so a splitting of that size doesn't show a real distortion. A guest's move off its site may be false too. Orbitals are Kohn–Sham ones at the supercell's one k-point, which misses the band edges, and count from that functional's own valence-band top with no correction for the cell's charge, so they aren't transition levels. The nearest atoms needn't all be bonded.", "host_band_edges_on_r²SCAN's_structure_with_the_mean_potentials_aligned": {"r²SCAN": {"valence_band_top_eV": 0.0, "conduction_band_bottom_eV": 8.04}, "HSE06": {"valence_band_top_eV": -1.04, "conduction_band_bottom_eV": 8.41}}, "host_static_permittivity_in_r²SCAN_principal_values": [7.2, 7.2, 7.2], "r²SCAN": {"moments_and_shares": "within VASP's atomic spheres", "nearest_atoms_of_the_replaced_atom_Å": {"F": [2.35, 2.35, 2.35, 2.35, 2.35, 2.35, 2.35, 2.35]}, "by_charge": {"+1": {"is_settled": false, "nearest_atoms_Å": {"F": [2.26, 2.27, 2.29, 2.32, 2.32, 2.33, 2.34, 2.83]}, "guest_off_its_site_Å": 0.12, "largest_move_of_a_host_atom_Å": 0.49, "percent_of_the_trapped_carrier_on_the_guest": 0}, "0": {"no_atom_moved_in_this_functional": true, "nearest_atoms_Å": {"F": [2.35, 2.36, 2.36, 2.35, 2.36, 2.36, 2.36, 2.36]}, "guest_off_its_site_Å": 0.0, "largest_move_of_a_host_atom_Å": 0.0, "the_cell's_moment_μB": 0, "highest_filled_orbital": {"eV": -0.01, "percent_on_the_guest": 6}, "lowest_empty_orbital": {"eV": 7.24}}, "-2": {"nearest_atoms_Å": {"F": [2.76, 2.76, 2.77, 2.77, 2.77, 2.78, 2.78, 2.78]}, "guest_off_its_site_Å": 0.06, "largest_move_of_a_host_atom_Å": 0.47, "the_cell's_moment_μB": 0, "highest_filled_orbital": {"eV": 5.52, "percent_on_the_guest": 66}, "lowest_empty_orbital": {"eV": 8.66, "percent_on_the_guest": 14}}, "-4": {"nearest_atoms_Å": {"F": [2.88, 2.89, 2.97, 3.04, 3.27, 3.29], "Ca": [3.37, 3.41, 3.41, 3.46]}, "guest_off_its_site_Å": 0.88, "largest_move_of_a_host_atom_Å": 2.24, "the_cell's_moment_μB": 0, "highest_filled_orbital": {"eV": 6.27, "percent_on_the_guest": 34}, "lowest_empty_orbital": {"eV": 7.57, "percent_on_the_guest": 26}}}}, "HSE06": {"moments_and_shares": "Hirshfeld's and Voronoi's, in our DFT code", "nearest_atoms_of_the_replaced_atom_Å": {"F": [2.35, 2.35, 2.35, 2.35, 2.35, 2.35, 2.35, 2.35]}, "by_charge": {"+1": {"is_settled": false, "nearest_atoms_Å": {"F": [2.26, 2.27, 2.29, 2.33, 2.33, 2.34, 2.35, 2.8]}, "guest_off_its_site_Å": 0.1, "largest_move_of_a_host_atom_Å": 0.5, "the_cell's_moment_μB": 1, "moment_on_the_guest_μB": 0.0, "highest_filled_orbital": {"eV": 0.01, "percent_on_the_guest": 10}, "lowest_empty_orbital": {"eV": 2.72, "percent_on_the_guest": 0}}, "0": {"is_settled": false, "no_atom_moved_in_this_functional": true, "nearest_atoms_Å": {"F": [2.35, 2.36, 2.36, 2.35, 2.36, 2.36, 2.36, 2.36]}, "guest_off_its_site_Å": 0.0, "largest_move_of_a_host_atom_Å": 0.0, "the_cell's_moment_μB": 0, "highest_filled_orbital": {"eV": 0.0, "percent_on_the_guest": 6}, "lowest_empty_orbital": {"eV": 8.73, "percent_on_the_guest": 35}}, "-2": {"is_settled": false, "nearest_atoms_Å": {"F": [2.78, 2.78, 2.78, 2.78, 2.79, 2.79, 2.79, 2.79]}, "guest_off_its_site_Å": 0.06, "largest_move_of_a_host_atom_Å": 0.49, "the_cell's_moment_μB": 0, "highest_filled_orbital": {"eV": 6.06, "percent_on_the_guest": 56}, "lowest_empty_orbital": {"eV": 9.96, "percent_on_the_guest": 13}}}}, "DD-RSH-CAM": {"moments_and_shares": "Hirshfeld's and Voronoi's, in our DFT code", "nearest_atoms_of_the_replaced_atom_Å": {"F": [2.35, 2.35, 2.35, 2.35, 2.35, 2.35, 2.35, 2.35]}, "by_charge": {"+1": {"is_settled": false, "nearest_atoms_Å": {"F": [2.26, 2.26, 2.26, 2.33, 2.33, 2.33, 2.33, 2.84]}, "guest_off_its_site_Å": 0.13, "largest_move_of_a_host_atom_Å": 0.53, "the_cell's_moment_μB": 1, "moment_on_the_guest_μB": 0.0, "highest_filled_orbital": {"eV": 0.09, "percent_on_the_guest": 10}, "lowest_empty_orbital": {"eV": 8.09, "percent_on_the_guest": 1}}, "0": {"is_settled": false, "nearest_atoms_Å": {"F": [2.33, 2.33, 2.34, 2.33, 2.34, 2.33, 2.33, 2.34]}, "guest_off_its_site_Å": 0.0, "largest_move_of_a_host_atom_Å": 0.02, "the_cell's_moment_μB": 0, "highest_filled_orbital": {"eV": 0.09, "percent_on_the_guest": 8}, "lowest_empty_orbital": {"eV": 13.11, "percent_on_the_guest": 27}}, "-2": {"is_settled": false, "nearest_atoms_Å": {"F": [2.8, 2.8, 2.8, 2.81, 2.81, 2.82, 2.82, 2.82]}, "guest_off_its_site_Å": 0.04, "largest_move_of_a_host_atom_Å": 0.51, "the_cell's_moment_μB": 0, "highest_filled_orbital": {"eV": 7.69, "percent_on_the_guest": 58}, "lowest_empty_orbital": {"eV": 13.75, "percent_on_the_guest": 16}}, "-4": {"is_settled": false, "nearest_atoms_Å": {"F": [2.85, 2.87, 3.02, 3.09, 3.36, 3.38], "Ca": [3.42, 3.44, 3.44, 3.48]}, "guest_off_its_site_Å": 0.84, "largest_move_of_a_host_atom_Å": 2.31, "the_cell's_moment_μB": 0, "highest_filled_orbital": {"eV": 9.04, "percent_on_the_guest": 36}, "lowest_empty_orbital": {"eV": 12.75, "percent_on_the_guest": 29}}}}}, "structure": {"host": {"relaxed_in": "r²SCAN", "relaxed_by": "our DFT code", "cell": {"a": 5.438}, "sites": [["Ca", "4a", 0, 0, 0], ["F", "8c", 0.25, 0.25, 0.25]], "starting_structure": "a measured one from the Crystallography Open Database"}, "defect_in_r²SCAN": {"supercell_vectors_Å": [[-2.719, 5.438, 8.157], [8.157, 5.438, 2.719], [-8.157, 5.438, -2.719]], "the_16_nearest_atoms_from_the_guest_by_charge_Å": {"+1, not settled": [["F", -1.41, -1.43, -1.03], ["F", 1.28, 1.28, 1.37], ["F", 1.28, 1.31, -1.36], ["F", 1.18, -1.46, 1.36], ["F", -1.45, 1.19, 1.35], ["F", 1.29, -1.41, -1.33], ["F", -1.43, 1.27, -1.34], ["F", -1.51, -1.51, 1.86], ["Ca", 2.64, 2.65, -0.02], ["Ca", -0.14, 2.59, -2.71], ["Ca", 2.61, -0.1, 2.75], ["Ca", 2.65, -0.1, -2.7], ["Ca", -0.09, 2.63, 2.73], ["Ca", -0.08, -2.77, -2.64], ["Ca", 2.64, -2.79, 0.02], ["Ca", -2.82, 2.65, 0.02]], "0": [["F", 1.36, -1.36, -1.36], ["F", 1.36, 1.36, 1.36], ["F", -1.36, -1.36, 1.36], ["F", -1.36, 1.36, -1.36], ["F", -1.36, -1.36, -1.36], ["F", 1.36, 1.36, -1.36], ["F", 1.36, -1.36, 1.36], ["F", -1.36, 1.36, 1.36], ["Ca", 0.0, -2.72, -2.72], ["Ca", 2.72, -2.72, 0.0], ["Ca", -2.72, -2.72, 0.0], ["Ca", 2.72, 0.0, -2.72], ["Ca", 0.0, -2.72, 2.72], ["Ca", 0.0, 2.72, -2.72], ["Ca", 2.72, 2.72, 0.0], ["Ca", -2.72, 0.0, -2.72]], "-2": [["F", -1.61, -1.61, 1.56], ["F", 1.58, -1.61, -1.6], ["F", 1.58, -1.63, 1.59], ["F", -1.59, -1.61, -1.6], ["F", -1.62, 1.54, -1.64], ["F", 1.62, 1.55, -1.64], ["F", 1.62, 1.56, 1.63], ["F", -1.66, 1.55, 1.6], ["Ca", -0.03, 2.67, 2.71], ["Ca", 2.72, 2.67, 0.0], ["Ca", -2.75, 2.67, -0.04], ["Ca", 0.0, 2.67, -2.75], ["Ca", 2.72, -0.05, 2.72], ["Ca", -2.75, -0.06, 2.72], ["Ca", 2.72, -0.06, -2.75], ["Ca", -0.04, -2.77, 2.71]], "-4": [["F", 1.22, 1.89, 1.79], ["F", 1.25, -1.77, -1.92], ["F", -2.22, -1.39, -1.4], ["F", -2.28, 1.46, 1.38], ["F", -2.46, 1.57, -1.49], ["F", -2.53, -1.56, 1.42], ["Ca", 1.86, -2.81, -0.01], ["Ca", 1.86, 0.0, 2.85], ["Ca", 1.83, 2.88, -0.12], ["Ca", 1.84, 0.15, -2.93], ["F", 2.59, -1.85, 1.86], ["Ca", -0.91, -2.58, 2.6], ["F", 2.06, 2.29, -2.28], ["Ca", -0.75, -2.59, -2.74], ["Ca", -0.81, 2.69, 2.63], ["Ca", -0.85, 2.66, -2.67]]}}}, "notes": {"on all the methods": ["Charges from +2 to −4 were calculated, in a supercell of 60 atoms whose images lie 10.2 Å apart. There, at one mean-value k-point, away from Γ, VASP relaxed 73 defect structures with PBEsol, and then, with r²SCAN, the best at each charge that the defect held. A relaxation stops, often at its first step in the second functional, once it is predicted to gain under 4 meV more in the first or 8 meV in the second (16 after its first step), and that gain is counted. One that runs out of steps may have up to 50 meV left. The size correction (after Kumagai and Oba) uses a static permittivity of 7.2. Of the structures in PBEsol, 36 began from random distortions, at charges of 0, −1, −2, −3 and −4, and three of these came to no usable end. Where PBEsol left other forms near the best there, the lowest few were relaxed in r²SCAN too. Last, six in PBEsol began from the best structure of a nearby charge. That stage, with its finds carried to nearby charges, lowered the first supercell's own state by 0.19 eV at −3 and 0.16 eV at −4. Since the first supercell's size can decide between close structures, three more of them, at charges of −3 and −4, were relaxed in r²SCAN in a larger one too. No clearly lower state came of that. After all that, one more structure was supplied, since earlier runs suggested a lower state or a further stable charge. At −4 there was one that this study's own search had found and set aside, since atoms that it pushes outwards end in the far half of the first supercell. That one was relaxed in r²SCAN in the first supercell and, if it was sound there, in the larger one, which decides. That lowered r²SCAN's own state by 0.21 eV at −4. A form that had been set aside was also relaxed in PBEsol at any nearby charges that the defect held, and was supplied there only if it then seemed likely to win. At −4 one F that has left its site ends 5.2 Å from the defect's centre in the first supercell. Such a form may be two defects that would part further in a crystal, and the size correction takes its charge as one point, so its energy is less sure than usual.", "An electron that might trap itself beside it wasn't sought.", "Only the nearest neighbours are listed, so longer bonds may be left out.", "Every value leaves out spin–orbit coupling, which in r²SCAN hardly changes the host's gap.", "The host was relaxed with its symmetry kept. On a coarser k-mesh that both codes took, VASP's gap with the supercell's PAW files differs from our DFT code's in HSE06 by −0.006 eV (−0.1%), and in DD-RSH-CAM by −0.030 eV (−0.2%).", "DD-RSH-CAM's share of exact exchange comes from the electronic permittivity in r²SCAN, and wasn't made self-consistent. Fitted to the screening in the random-phase approximation on r²SCAN's bands, its inverse range is 1.51 Å⁻¹.", "The search can still miss a lower structure. In 91 settled defects of a random sample, twelve further random starting structures at each charge that they held lowered the least energy at some Fermi level by over 0.1 eV in 11, in r²SCAN's first supercell. The median of those falls was 0.4 eV (17% of the gap), and the largest 1.9 eV. Counting unstable charges too, 27 of 424 states fell by over 0.1 eV. This record's values include no such further random structures.", "At a charge of −3 and −4, the stage with random starts replaced the search's earlier state, for a gain of under 0.5 eV. That earlier state may not have gone on to any larger supercell or hybrid, where it could be the lower. ", "To scale any error here, 0.1 eV is 1.1% of this crystal's gap in HSE06. The tests and other runs of ours that the methods' notes cite mostly used earlier builds of the programs."], "on r²SCAN": ["Aligned by the mean electrostatic potential, HSE06's valence-band top lies 1.04 eV below r²SCAN's, and its conduction-band bottom 0.37 eV above r²SCAN's, whose gap is 8.04 eV with the supercell's settings. Unless it is said below, a deep level stays put while those edges move, so its depth changes by that edge's shift.", "With r²SCAN, VASP also relaxed the states that are stable or nearly so in a larger supercell, of 117 atoms whose images lie 12.8 Å apart, and corrected them likewise. That changed their energies by +0.08 eV at +1 with the hole trapped, +0.06 eV at +1 with the hole trapped in another way, 0.00 eV at 0, +0.02 eV at −1, −0.07 eV at −2, +0.22 eV at −3 and +0.61 eV at −4. The results include those changes, while the structures and the relaxation that follows a capture are the first cell's. Any other charge takes the change of the nearest one that was repeated without a trapped carrier. Counting from the valence-band top, the first cell alone gave (+1/0) at 1.83 eV; (0/−2) at 7.87 eV; (−2/−4) at 9.10 eV. Not all of that is settled. A still larger cell might move (−2/−4) by up to as much again, either way.", "The level (0/−2) takes more than one electron at once, but there the charge −1 lies 0.07 eV higher, so near that a negative U isn't shown. The level (−2/−4) takes more than one electron at once, but there the charge −3 lies 0.10 eV higher, so near that a negative U isn't shown.", "At a charge of 0, it has 8 F at 2.36 Å, where Ca had 8 F at 2.35 Å. At a charge of −2, it has 8 F at 2.77 Å, where Ca had 8 F at 2.35 Å. At a charge of −4, it has 6 F at 2.88 to 3.29 Å and 4 Ca at 3.37 to 3.46 Å, where Ca had 8 F at 2.35 Å (of which 2 F are now 3.69 to 3.83 Å away), and lies 0.9 Å off the site, and 4 F atoms have moved 2.0 to 2.2 Å off their sites. At a charge of +1 the defect has the localised hole. It is shared by two F, which close from 2.72 to 1.98 Å and hold 49% and 47% of its orbital.", "The following capture's numbers are only for information, and aren't settled, since the energy of one of its two charges isn't. At a charge of +1 the defect can capture an electron from the conduction-band bottom, which frees 7.69 eV. The atoms then move, by 4.2 amu^½ Å in mass-weighted distance, and give 2.84 eV to phonons, so the emission peaks at 4.85 eV. Of that relaxation, 0.62 eV is the correction for the cell's size, mostly for the ions' polarisation beyond it. The motion and its forces are only those within the cell. By the forces that set off that motion, the phonons' mean energy is 51 meV, and so the Huang–Rhys factor is 55. That makes the band 0.90 eV wide at half its height in the cold, and 1.03 eV at 300 K. The two states' parabolas cross 2.1 eV up, which is the classical barrier to capture without light. Any error in HSE06's gap passes into these energies.", "That near the conduction-band bottom, and at so high a charge, (−2/−4) may not lie in the gap at all, given the error of the correction for the cell's size. The study stops at a charge of −4, though the defect may have room for more electrons. So a level may be missing, and the formation energy too high where the Fermi level is high.", "A hole traps itself beside it by 1.75 eV, and in the perfect crystal by 1.76 eV, so the defect hardly binds it, and the energy and levels at a charge of +1 aren't counted.", "These numbers aren't settled, and are only for information. With the Fermi level at the valence-band top, the formation energy came out at −1.73 eV at a charge of +1. A localised carrier's energy is from an orbital of the distorted cell without it, and moves with its band edge from r²SCAN to HSE06. Counted from the valence-band top, the runs put the level (+1/0) at 1.75 eV.", "F₂ is taken as no richer than at 1000 K and 1 bar, and all else is at 0 K. With the Fermi level less than 1.61 eV below the conduction-band bottom its energy is below zero, so it would form until it had pushed the Fermi level back.", "The size correction reaches 3.6 eV in the first supercell, so the energy at a charge of −3 and −4 is less sure. The level (−2/−4) lies inside r²SCAN's own conduction band, and would leave the gap if it moved with that edge to HSE06's. HSE06 often makes so wide a gap too narrow, by a few tenths of an eV or, in the widest, by over 2 eV, so levels may lie further from one edge or both than is given, and one just inside the true gap may be missed. The edges' error also passes into the formation energies of charged states, and of those with a shallow or localised carrier.", "The chemical potentials rest on energies at 0 K in r²SCAN, by our DFT code, of the elements, the host and any competing phases, each relaxed within its symmetry and searched for lower magnetic states in small cells. Those phases were picked from lists of known and predicted crystals by earlier calculations and learned potentials' estimates, so one may have been missed. Unmeasured cells that seem to be only the host with a little of the guest weren't counted.", "The formation energy depends only on the difference between the two chemical potentials, and other pairs may give the same."], "on HSE06": ["Our DFT code then relaxed the perfect cell and eight of the defect's structures in HSE06, on the same lattice. The perfect cell's atoms hardly moved. The valence-band top is the perfect cell's highest level, moved by HSE06's step from its k-point to the true top, and the gap of 9.4 eV is HSE06's by our DFT code.", "The study in r²SCAN has these doubts. A hole traps itself beside it by 1.75 eV, and in the perfect crystal by 1.76 eV, so the defect hardly binds it, and the energy and levels at a charge of +1 aren't counted. The hybrid started only from what was supplied, and from that study's structures, so a level beside a charge of +1 isn't settled here either.", "At each structure's end our DFT code searched for a lower electronic state, with the net spin free. The atoms were held in that search, so it can miss a state that is lower only once they have moved. For the states that count it found none more than 0.03 eV lower.", "Last, this hybrid relaxed the defect straight from each supplied structure. At −4 that gave the state that counts, whose gain on relaxing is from there.", "With r²SCAN, VASP also relaxed the states that are stable or nearly so in a larger supercell, of 117 atoms whose images lie 12.8 Å apart, and corrected them likewise. That changed their energies by +0.08 eV at +1, 0.00 eV at 0, +0.02 eV at −1, −0.07 eV at −2, +0.22 eV at −3 and +0.61 eV at −4. HSE06 wasn't run in that cell, and its energies at those charges are given the same changes. A still larger cell might move a level by up to as much again, either way. Any other charge takes the change of the nearest one that was repeated without a trapped carrier. Where its own hole is spread and not trapped, that state takes the change of the one without it.", "As the Fermi level rises through the gap, the defect's charge seems to go from +1 to 0, then −2. (+1/0) isn't settled, and came out 0.43 eV above the valence-band top and 9.01 eV below the conduction-band bottom. (0/−2) lies 7.75 eV above the valence-band top and 1.69 eV below the conduction-band bottom. It takes more than one electron at once (negative U), and there the charge −1 lies 0.15 eV higher.", "Counting from the valence-band top, the study from r²SCAN's energies, in the same gap, has (+1/0) at 1.75 eV; (0/−2) at 7.83 eV; (−2/−4) at 9.44 eV. That study's energy at a charge of +1 isn't plain r²SCAN's, whose self-interaction tends to spread a carrier. The trapped hole's energy is taken from its orbital, as calculated in the same structure without that carrier. Not all of that study's levels are settled.", "At a charge of 0, it has 8 F at 2.36 Å, where Ca had 8 F at 2.35 Å. At a charge of +1, with one unpaired electron and 96% of the atoms' spin on two F, it has 7 F at 2.26 to 2.35 Å, where Ca had 8 F at 2.35 Å (of which 1 F is now 2.80 Å away). At a charge of −2, it has 8 F at 2.79 Å, where Ca had 8 F at 2.35 Å.", "At a charge of −4 it can rearrange, but the best such structure that was found misses being stable by 0.25 eV where it comes nearest: it has 6 F at 2.84 to 3.31 Å and 4 Ca at 3.38 to 3.45 Å, where Ca had 8 F at 2.35 Å (of which 2 F are now 3.73 to 3.85 Å away), and lies 0.9 Å off the site, and 4 F atoms have moved 2.0 to 2.3 Å off their sites.", "The defect's own relaxation in HSE06 gained 0.02 eV at +1, 0.00 eV at 0, 0.00 eV at −1, 0.02 eV at −2, 0.02 eV at −3 and 0.01 eV at −4. With self-interaction taken out, the study in r²SCAN traps a hole 1.75 eV from the valence-band top, at a charge of +1. Methods can differ by half an eV or more on such a carrier, even on one structure.", "The following capture's numbers are only for information, and aren't settled, since one of its two states isn't counted as stable. At a charge of −2 the defect can capture a hole from the valence-band top, which frees 7.61 eV. The atoms then move, by 3.1 amu^½ Å in mass-weighted distance, and give 1.82 eV to phonons, so the emission peaks at 5.79 eV. Of that relaxation, 0.64 eV is the correction for the cell's size, mostly for the ions' polarisation beyond it. The motion and its forces are only those within the cell. By the forces that set off that motion, the phonons' mean energy is 36 meV, and so the Huang–Rhys factor is 51. That makes the band 0.60 eV wide at half its height in the cold, and 0.78 eV at 300 K. The two states' parabolas cross 4.6 eV up, which is the classical barrier to capture without light. Any error in HSE06's gap passes into these energies. This capture is at the level (−1/−2), 7.61 eV above the valence-band top and 1.84 eV below the conduction-band bottom. That isn't among the levels above, since the state at a charge of −1 misses being stable by 0.15 eV where it comes nearest. In that state, with one unpaired electron and 56% of the atoms' spin on one Cd, it has 8 F at 2.56 Å, where Ca had 8 F at 2.35 Å.", "HSE06 often makes so wide a gap too narrow, by a few tenths of an eV or, in the widest, by over 2 eV, so levels may lie further from one edge or both than is given, and one just inside the true gap may be missed.", "The search can miss holes that are trapped on separate anions, and the hybrid was given a further start for them only where its notes say so, on one choice of atoms. So a state with several holes may lie lower than any here, by some tenths of an eV or more, which would move or add levels on the valence band's side."], "on DD-RSH-CAM": ["Our DFT code then relaxed the perfect cell and eight of the defect's structures in DD-RSH-CAM, on the same lattice. The perfect cell's atoms hardly moved. The valence-band top is the perfect cell's highest level, moved by DD-RSH-CAM's step from its k-point to the true top, and the gap of 13.3 eV is DD-RSH-CAM's by our DFT code. DD-RSH-CAM's share of exact exchange falls from 100% at short range to 46% at long range, which is the inverse of the crystal's electronic permittivity, and is half way between at 0.3 Å.", "The study in r²SCAN has these doubts. A hole traps itself beside it by 1.75 eV, and in the perfect crystal by 1.76 eV, so the defect hardly binds it, and the energy and levels at a charge of +1 aren't counted. The hybrid started only from what was supplied, and from that study's structures, so a level beside a charge of +1 isn't settled here either.", "At each structure's end our DFT code searched for a lower electronic state, with the net spin free. The atoms were held in that search, so it can miss a state that is lower only once they have moved. For the states that count it found none more than 0.03 eV lower.", "Last, this hybrid relaxed the defect straight from each supplied structure. At −4 that gave the state that counts, whose gain on relaxing is from there.", "With r²SCAN, VASP also relaxed the states that are stable or nearly so in a larger supercell, of 117 atoms whose images lie 12.8 Å apart, and corrected them likewise. That changed their energies by +0.08 eV at +1, 0.00 eV at 0, +0.02 eV at −1, −0.07 eV at −2, +0.22 eV at −3 and +0.61 eV at −4. DD-RSH-CAM wasn't run in that cell, and its energies at those charges are given the same changes. A still larger cell might move a level by up to as much again, either way. Any other charge takes the change of the nearest one that was repeated without a trapped carrier. Where its own hole is spread and not trapped, that state takes the change of the one without it.", "As the Fermi level rises through the gap, the defect's charge seems to go from +1 to 0, then −2, then −4. (+1/0) isn't settled, and came out 3.09 eV above the valence-band top and 10.25 eV below the conduction-band bottom. (0/−2) lies 10.67 eV above the valence-band top and 2.67 eV below the conduction-band bottom. It takes more than one electron at once (negative U), and there the charge −1 lies 0.22 eV higher. (−2/−4) lies 12.45 eV above the valence-band top and 0.89 eV below the conduction-band bottom. It takes more than one electron at once (negative U), and there the charge −3 lies 0.47 eV higher.", "Counting from the valence-band top, the study from r²SCAN's energies, in HSE06's gap of 9.4 eV, has (+1/0) at 1.75 eV; (0/−2) at 7.83 eV; (−2/−4) at 9.44 eV. That puts (+1/0) 7.69 eV, (0/−2) 1.62 eV and (−2/−4) 0.01 eV below HSE06's conduction-band bottom. That study's energy at a charge of +1 isn't plain r²SCAN's, whose self-interaction tends to spread a carrier. The trapped hole's energy is taken from its orbital, as calculated in the same structure without that carrier. Not all of that study's levels are settled.", "At a charge of 0, it has 8 F at 2.33 Å, where Ca had 8 F at 2.35 Å. At a charge of +1, with one unpaired electron and 97% of the atoms' spin on two F, it has 7 F at 2.26 to 2.33 Å, where Ca had 8 F at 2.35 Å (of which 1 F is now 2.84 Å away). At a charge of −2, it has 8 F at 2.81 Å, where Ca had 8 F at 2.35 Å. At a charge of −4, it has 6 F at 2.85 to 3.38 Å and 3 Ca at 3.43 Å, where Ca had 8 F at 2.35 Å (of which 2 F are now 3.76 to 3.86 Å away), and lies 0.8 Å off the site, and 4 F atoms have moved 2.0 to 2.3 Å off their sites.", "The defect's own relaxation in DD-RSH-CAM gained 0.08 eV at +1, 0.01 eV at 0, 0.01 eV at −1, 0.06 eV at −2, 0.10 eV at −3 and 0.04 eV at −4. With self-interaction taken out, the study in r²SCAN traps a hole 1.75 eV from the valence-band top, at a charge of +1. Methods can differ by half an eV or more on such a carrier, even on one structure.", "The following capture's numbers are only for information, and aren't settled, since its level isn't. At a charge of +1 the defect can capture an electron from the conduction-band bottom, which frees 10.25 eV. The atoms then move, by 4.5 amu^½ Å in mass-weighted distance, and give 3.56 eV to phonons, so the emission peaks at 6.69 eV. Of that relaxation, 0.60 eV is the correction for the cell's size, mostly for the ions' polarisation beyond it. The motion and its forces are only those within the cell. By the forces that set off that motion, the phonons' mean energy is 61 meV, and so the Huang–Rhys factor is 59. That makes the band 1.09 eV wide at half its height in the cold, and 1.20 eV at 300 K. The two states' parabolas cross 3.1 eV up, which is the classical barrier to capture without light. Any error in DD-RSH-CAM's gap passes into these energies.", "The study stops at a charge of −4, though the defect may have room for more electrons. So a level may be missing where the Fermi level is high.", "In our tests on seven alkali halides, DD-RSH-CAM's gap was within 0.45 eV of the measured one in five, and 0.8 and 1.3 eV too wide in the two fluorides. So this gap may be too wide, and levels may lie nearer one edge or both than is given.", "The search can miss holes that are trapped on separate anions, and the hybrid was given a further start for them only where its notes say so, on one choice of atoms. So a state with several holes may lie lower than any here, by some tenths of an eV or more, which would move or add levels on the valence band's side."]}, "run_times": ["HSE06 single point, with a search for lower states, in our DFT code, 2 runs (60 atoms): 194 to 206 s each on 8 vCPUs (AMD EPYC).", "HSE06 relaxation, with a search for lower states, in our DFT code, 10 runs (60 atoms): 82 to 2,125 s each on 8 vCPUs (AMD EPYC, Intel Xeon).", "HSE06 band edges of the host in our DFT code (3 atoms): 7 s on 16 vCPUs (AMD EPYC).", "DD-RSH-CAM single point, with a search for lower states, in our DFT code, 2 runs (60 atoms): 162 to 270 s each on 8 vCPUs (AMD EPYC).", "DD-RSH-CAM relaxation, with a search for lower states, in our DFT code, 9 runs (60 atoms): 139 to 3,467 s each on 8 vCPUs (AMD EPYC, Intel Xeon).", "DD-RSH-CAM band edges of the host in our DFT code (3 atoms): 8 s on 16 vCPUs (AMD EPYC).", "HSE06 single point of a reference in our DFT code, 2 runs (1 to 2 atoms): 13 to 36 s each on 8 vCPUs (AMD EPYC).", "r²SCAN single point, with a search for lower states, in our DFT code, 5 runs (60 atoms): 29 to 95 s each on 8 vCPUs (AMD EPYC, Intel Xeon).", "r²SCAN single point of a reference in our DFT code, 2 runs (1 to 2 atoms): 3 to 6 s each on 8 vCPUs (AMD EPYC, Intel Xeon).", "G₀W₀ of the host in our DFT code (3 atoms): 6 s on 16 vCPUs (AMD EPYC).", "G₀W₀ of a doped supercell in our DFT code, 2 runs (60 atoms): 97 to 198 s each on 16 vCPUs (AMD EPYC, Intel Xeon)."]}